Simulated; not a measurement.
{"formula": "Sr3CrO5", "space_group": "I4/mcm", "property": "band gap", "method": {"name": "HSE06, without phonons or spin–orbit coupling", "program": "dft", "known_error": "In our tests on 44 magnetic insulators of 3d metals, HSE06 missed the measured gap, mostly an edge of absorption, by 0.7 eV on average, and was usually too wide."}, "notes": ["Excitations within a partly filled d shell can absorb light far below this gap.", "Coordinates of k are in the reciprocal axes of the conventional cell.", "The remaining notes are on the crystal's structure and ground state.", "r²SCAN+U can choose the wrong magnetic order, or give one to a crystal that really has none."], "caution": "The crystal's structure or ground state is in some doubt; see the notes after the results.", "structure": {"cell": {"a": 6.862, "c": 11.295}, "sites": [["Sr", "4a", 0, 0, 0.25], ["Sr", "8h", 0.1786, 0.6786, 0], ["Cr", "4b", 0, 0.5, 0.25], ["O", "4c", 0, 0, 0], ["O", "16l", 0.1416, 0.6416, 0.3474]], "relaxed_in": "r²SCAN+U (U = 1 eV on Cr)", "starting_structure": "a guess, made by putting other elements into another crystal's structure, and relaxing or resizing it with learned potentials"}, "values": {"band_gap_eV": 3.31, "gap_type": "indirect", "valence_top_at": "zone-boundary point k = (0.5, 0.5, 0.5)", "conduction_bottom_at": "zone-boundary point k = (0, 0, 1)", "least_direct_gap_eV": 3.5, "least_direct_gap_at": "zone-boundary point k = (0.5, 0.5, 0)", "sizes_of_the_largest_moments_within_atomic_spheres_μB": {"Cr": 1.5}}, "ground_state": {"method": "r²SCAN+U", "program": "dft", "energy_above_hull_meV_per_atom": 30, "band_gap_eV": 1.95, "magnetic_order": "antiferromagnetic", "kind_of_order_is_decided_in_this_method": false}, "notes_on_the_results": {"notes": ["The remaining notes are on the crystal's structure and ground state.", "The magnetic order is undecided, since the lowest states are too close to rank with confidence.", "The gap depends on the order: in r²SCAN+U and on the same k-points, another state, with a net moment of 2.0 μB per formula unit, has a gap that is 0.34 eV narrower."]}, "run_times": {"this_property": ["HSE06 single point with band energies (18 atoms, 3×3×3 k-mesh, bands at 4 k-points, spin-polarised): 1.8 min on 16 vCPUs (Intel Xeon)."]}}